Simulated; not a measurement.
{"formula": "Ba3Pb2BiO9", "space_group": "P-1", "property": "orbital make-up of the electronic states", "method": {"name": "r²SCAN, with Löwdin's projections of the states", "program": "our DFT code", "known_error": "In our tests on 61 crystals, our DFT code and VASP agreed within 0.05 eV on a centre and 1 point on a share nine times in ten, but another choice of orbitals often changes a share by 10 to 60% of itself, and typically moves a centre by 0.1 eV, or by 0.3 for an early metal's d and 0.7 for a metal's p."}, "notes": ["Our DFT code projects the states on free atoms' orbitals, made orthogonal by Löwdin's method, and our own script averages over energy, so counts and shares are approximate.", "A shell's centre is the mean energy of the middle 80% of its filled states, over all its element's atoms, and its marks are the means around their 10% and 90% points. Its count includes its share of the bonds, so a formally empty shell has one too.", "What a shell has below the lowest energy that is counted, as in the 2s bands of N, O and F, is left out, so its count can be short.", "Energies are from the Fermi level, and states are counted down to −12 eV, or −17 for Ba 5p, Pb 6s and Bi 6s. A shell may have gaps between its marks, so its centre is a mean and needn't be a level. Weight in a distant band can pull a mark far out, and the centre too.", "Densities of states are of both spins, and are converged to about 5%, except beside narrow peaks and in dips. Those at the Fermi level are averaged over about 0.1 eV, so beside a steep edge they take in its tail.", "The rest of the states lies in shells that aren't named, such as most elements' outer s, or in no orbital, as between the atoms. Most metals' empty p shells aren't projected on, so their neighbours' counts and shares take in part of that weight.", "The empty d shell of Ba is projected on for the shares, and not for the counts.", "The d shell of Ba is wide enough to take in part of the neighbours' states, so its weight at the Fermi level can be too high.", "These states are calculated without spin–orbit coupling, which would split Ba 5p, Bi 6p and Pb 6p."], "caution": "The crystal's structure or ground state is in some doubt; see the notes after the results.", "structure": {"cell": {"a": 6.084, "b": 6.086, "c": 13.67, "alpha": 77.36, "beta": 77.33, "gamma": 89.84}, "sites": [["Ba", "2i", 0.0795, 0.5803, 0.8365], ["Ba", "2i", 0.2522, 0.7521, 0.4993], ["Ba", "2i", 0.4152, 0.9138, 0.1649], ["Pb", "1a", 0, 0, 0], ["Pb", "1e", 0.5, 0.5, 0], ["Pb", "2i", 0.3338, 0.3337, 0.3325], ["Bi", "2i", 0.1663, 0.1668, 0.6666], ["O", "2i", 0.0392, 0.5449, 0.3487], ["O", "2i", 0.0613, 0.1086, 0.8307], ["O", "2i", 0.1161, 0.0437, 0.3347], ["O", "2i", 0.211, 0.288, -0.0002], ["O", "2i", 0.2715, 0.2265, 0.5012], ["O", "2i", 0.2936, 0.7948, 0.9862], ["O", "2i", 0.3717, 0.8779, 0.6796], ["O", "2i", 0.3911, 0.4417, 0.1669], ["O", "2i", 0.4496, 0.3784, 0.6658]], "relaxed_in": "r²SCAN", "starting_structure": "a calculated one from the Materials Project"}, "values": {"filled_shells": {"Ba 5p": {"electrons_per_atom": 5.9, "centre_eV": -12.09, "lower_mark_eV": -12.3, "upper_mark_eV": -11.7}, "Pb 6s": {"electrons_per_atom": 1.0, "centre_eV": -7.85, "lower_mark_eV": -10.0, "upper_mark_eV": -2.8}, "Pb 6p": {"electrons_per_atom": 0.9, "centre_eV": -4.55, "lower_mark_eV": -6.6, "upper_mark_eV": -2.9}, "Bi 6s": {"electrons_per_atom": 1.2, "centre_eV": -9.64, "lower_mark_eV": -11.6, "upper_mark_eV": -2.8}, "Bi 6p": {"electrons_per_atom": 1.1, "centre_eV": -5.1, "lower_mark_eV": -7.0, "upper_mark_eV": -3.3}, "O 2p": {"electrons_per_atom": 5.1, "centre_eV": -3.0, "lower_mark_eV": -5.7, "upper_mark_eV": -2.0}}, "states_at_the_fermi_level_per_eV_per_atom": 0.07, "mean_states_per_eV_per_atom_in_ranges_from_the_fermi_level": {"−1.5 to 0 eV": 0.044, "−0.3 to 0 eV": 0.064, "0 to 0.3 eV": 0.071, "0 to 1.5 eV": 0.091}, "shares_at_the_fermi_level_percent": {"O 2p": 54, "Pb 6s": 16, "Bi 6s": 15, "Pb 6p": 4, "Bi 6p": 2, "Ba 5d": 1, "the rest": 8}, "states_at_the_fermi_level_per_eV_per_atom_of_its_element": {"Ba 5d": 0.004, "Pb 6s": 0.086, "Pb 6p": 0.022, "Bi 6s": 0.15, "Bi 6p": 0.017, "O 2p": 0.063}}, "ground_state": {"method": "r²SCAN", "program": "our DFT code", "energy_above_hull_meV_per_atom": 0, "magnetic_order": "none"}, "notes_on_the_results": {"notes": ["Within 1.5 eV of the Fermi level the density of states, per eV and atom and averaged over about 0.1 eV, is highest (0.13) at +1.35 eV. Within 1.5 eV of the Fermi level it is lowest (0.027) at the lower end of that range.", "The remaining notes are on the crystal's structure and ground state.", "By the formula's charges, its Bi has a partly filled s shell, so in the real crystal those ions may split into two valences and open a gap. In our tests BaBiO₃, SrBiO₃ and BiO₂ were metals with one Bi site, but had gaps in lower forms with two."]}, "run_times": {"this_property": ["Our DFT code, r²SCAN single point with density of states, 2 runs (30 atoms, 108 k-points, 605-point k-mesh for the density of states): 4.3 to 6.1 min each on 16 vCPUs (Intel Xeon).", "Of these, the runs added for the analysis of the shells (methods run: r²SCAN) used 69 vCPU-minutes.", "Of these, the runs added for the analysis of the Fermi level (methods run: r²SCAN) used 97 vCPU-minutes.", "A calculation may also rest on runs that weren't added for it."]}}